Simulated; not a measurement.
{"formula": "Cs2MnBr4Cl2", "space_group": "I4/mmm", "property": "band gap", "method": {"name": "HSE06, without phonons or spin–orbit coupling", "program": "dft", "known_error": "In our tests on 44 magnetic insulators of 3d metals, HSE06 missed the measured gap, mostly an edge of absorption, by 0.7 eV on average, and was usually too wide."}, "notes": ["Whether the gap is direct is judged in the zone of the magnetic cell, which is twice as large as the crystal's primitive cell and folds its bands.", "HSE06 can hold up moments and open a false gap in a compound that is really a metal, as many with one d electron or a mixed valence are.", "The remaining notes are on the crystal's structure and ground state.", "r²SCAN+U+rVV10 can choose the wrong magnetic order, or give one to a crystal that really has none."], "structure": {"cell": {"a": 7.298, "c": 10.611}, "sites": [["Cs", "4d", 0, 0.5, 0.25], ["Mn", "2a", 0, 0, 0], ["Br", "8h", 0.241, 0.241, 0], ["Cl", "4e", 0, 0, 0.2166]], "relaxed_in": "r²SCAN+U+rVV10 (U = 1.7 eV on Mn)", "starting_structure": "a calculated one from the Alexandria database"}, "values": {"band_gap_eV": 1.19, "gap_type": "indirect, but nearly direct", "least_direct_gap_eV": 1.22, "sizes_of_the_largest_moments_within_atomic_spheres_μB": {"Mn": 3.39}}, "ground_state": {"method": "r²SCAN+U+rVV10", "program": "dft", "energy_above_hull_meV_per_atom": 46, "band_gap_eV": 0.43, "magnetic_order": "antiferromagnetic"}, "run_times": {"this_property": ["HSE06 single point with band energies (18 atoms, 16 k-points, bands at 3 k-points, spin-polarised): 36 s on 16 vCPUs (AMD EPYC)."]}}